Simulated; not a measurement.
{"formula": "MgHg4Se5", "space_group": "I-4m2", "property": "relaxed structure and formation energy", "method": {"name": "r²SCAN+rVV10", "program": "our DFT code", "known_error": "On compounds with a large volume per atom in our tests, it missed measured formation enthalpies by 0.06 eV per atom and volumes by 1.7% on average. Its competing phases and elements may have used one too. Put on one zero, their energies agreed within 0.13 meV per atom in nine of ten, but about one magnetic run in fifty ended in another state."}, "notes": ["A learned potential took the relaxation's first steps, and DFT finished it. No distortion of lower symmetry was looked for, except any that an order of spins or orbitals brings, so the crystal may be unstable against one.", "The values with spin–orbit coupling rest on a further run, with no atom moved. All the others leave it out. In our tests on six compounds, our DFT code and VASP differed by 0.01 eV per atom on average in the coupling's effect on the formation energy.", "The hull is built from a list of measured and predicted phases of these elements, in the same method. Most of those were relaxed by a learned potential and then loosely by DFT, which in a few left the potential's cell as it was.", "A label such as Hg1 counts that element's sites, in the structure's order.", "The formation energy is relative to hcp Mg, solid Hg and trigonal Se."], "caution": "Some of these results are doubtful; see the notes after them.", "structure": {"cell": {"a": 4.322, "c": 30.379}, "sites": [["Mg", "2a", 0, 0, 0], ["Hg", "4e", 0, 0, 0.199], ["Hg", "4e", 0, 0, 0.403], ["Se", "2c", 0, 0.5, 0.25], ["Se", "4f", 0, 0.5, 0.0457], ["Se", "4f", 0, 0.5, 0.6481]], "relaxed_in": "r²SCAN+rVV10", "before_relaxation": {"source": "a calculated one, made by putting other elements into a structure from the Materials Project or the Crystallography Open Database and relaxing it with the learned potential PET-OMat", "space_group": "I-4m2", "cell": {"a": 4.405, "c": 30.922}, "sites": [["Mg", "2a", 0, 0, 0], ["Hg", "4e", 0, 0, 0.1988], ["Hg", "4e", 0, 0, 0.4034], ["Se", "2c", 0, 0.5, 0.25], ["Se", "4f", 0, 0.5, 0.0453], ["Se", "4f", 0, 0.5, 0.6477]]}}, "values": {"formation_energy_eV_per_atom": -0.467, "energy_above_hull_meV_per_atom": 31, "cohesive_energy_eV_per_atom": 2.3, "band_gap_eV": 0.0, "states_at_fermi_level_per_eV_per_atom": 0.003, "unenhanced_sommerfeld_coefficient_mJ_per_K2_per_mol_of_atoms": 0.006, "density_g_per_cm3": 7.15, "volume_Å3_per_atom": 28.38, "magnetic_order": "none", "formation_energy_with_spin_orbit_eV_per_atom": -0.477, "band_gap_with_spin_orbit_eV": 0.0, "states_at_fermi_level_with_spin_orbit_per_eV_per_atom": 0.0, "dimensions_of_bonding": 3, "is_polar": false, "nearest_neighbours_Å": {"Mg–Se": 2.57, "Hg–Se": 2.66}, "neighbours": {"Mg": "4 Se at 2.57 Å [MgSe₄ tetrahedron, angles 107 to 115°]", "Hg1": "4 Se at 2.66 Å [HgSe₄ tetrahedron]", "Hg2": "4 Se (2 at 2.66 and 2 at 2.67 Å) [HgSe₄ tetrahedron]", "Se1": "4 Hg at 2.66 Å", "Se2": "2 Mg at 2.57 Å and 2 Hg at 2.67 Å", "Se3": "4 Hg at 2.66 Å"}, "lowest_mixture_of_other_formulas": [{"formula": "HgSe", "space_group": "P3_221", "share_of_atoms": 0.8, "formation_energy_eV_per_atom": -0.254, "structure_is_from": "the Materials Project"}, {"formula": "MgSe", "space_group": "Fm-3m", "share_of_atoms": 0.2, "formation_energy_eV_per_atom": -1.473, "structure_is_from": "the Materials Project"}], "energy_above_that_mixture_meV_per_atom": 31}, "notes_on_the_results": {"notes": ["The states at the Fermi level are averaged over about 0.1 eV. The mesh of k-points doesn't resolve so few, so they and the Sommerfeld coefficient are only rough.", "Through its 4 Se, Mg shares corners with 4 Mg (Mg–Se–Mg 115°) and 8 Hg. Through its 4 Se, Hg1 shares corners with 12 Hg (Hg–Se–Hg 109 to 110°). Through its 4 Se, Hg2 shares corners with 4 Mg and 8 Hg (Hg–Se–Hg 108 to 110°).", "The HgSe in the mixture lies 24 meV per atom below its usual form, which is in space group F-43m (COD 9000047).", "Another structure of this formula, one from Alexandria in space group P3m1, lies 3 meV per atom above the crystal, which counts as a tie, and has nearly the same volume.", "No lower state came from starting with parallel spins.", "Any gap is under 0.05 eV, as the valence and conduction bands touch or nearly do. They are at most 0.01 eV apart.", "With spin–orbit coupling it has no gap, as the valence and conduction bands touch. Without it there is none, as they touch.", "Its bands, in r²SCAN+rVV10, touch or overlap only slightly, and that functional can close a real gap."]}, "run_times": {"relaxation_and_ground_state": ["The learned potential PET-MAD, first guess at the structure, which DFT may not use (10 atoms): 13 s on 4 vCPUs (AMD EPYC).", "Our DFT code, r²SCAN+rVV10 single point, 5 runs (10 atoms): from 15 s (128 k-points, light settings) to 36 s (324 k-points) on 4 vCPUs (AMD EPYC), summing to 1.9 min.", "Our DFT code, r²SCAN+rVV10 relaxation (10 atoms, 144 k-points, 5 steps): 16 s on 16 vCPUs (AMD EPYC).", "Our DFT code, r²SCAN+rVV10 single point with band energies, 2 runs (10 atoms, 243 k-points): 20 s (bands at 91 k-points) and 28 s (bands at 292 k-points) on 16 vCPUs (AMD EPYC).", "Our DFT code, r²SCAN+rVV10 single point with band energies (10 atoms, 243 k-points, bands at 3 k-points): 23 s on 4 vCPUs (AMD EPYC).", "Our DFT code, r²SCAN+rVV10 single point with density of states (10 atoms, 81 k-points, 648-point k-mesh for the density of states): 18 s on 16 vCPUs (AMD EPYC).", "Our DFT code, r²SCAN+rVV10+SOC single point with density of states (10 atoms, 81 k-points, 648-point k-mesh for the density of states): 1.7 min on 16 vCPUs (AMD EPYC).", "Our DFT code, r²SCAN+rVV10+SOC single point with band energies, 2 runs (10 atoms, 81 k-points): 19 s (bands at 7 k-points) and 2.3 min (with a search for the band edges over many further k-points) on 16 vCPUs (AMD EPYC).", "Together these used 1.7 vCPU-hours."]}}